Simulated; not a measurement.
{"formula": "LaTaO4", "space_group": "Pbca", "property": "core-level binding energy in X-ray photoemission", "of": {"line": "Ta 4f7/2"}, "method": {"name": "HSE06 without the valence electrons' spin–orbit coupling, with a core electron taken out of one atom in a supercell of 96 atoms, and the valence electrons relaxed (ΔSCF)", "program": "dft", "known_error": "In our tests without moments, this calculation in HSE06 put 15 measured lines of elements past Ti too low by 0.4 to 2.8 eV, so only differences between one element's crystals should be set against measurements."}, "notes": ["The hole leaves the supercell charged. The DFT code adds 0.40 eV for its periodic images, with the electrons' permittivity of 4.5 to 4.8 that it gives in r²SCAN.", "Counted from the valence band's top, an energy tells as much of that top as of the atom's charge, and a spectrum that is counted from the Fermi level would lie higher.", "By the DFT code's own estimate, its PAW data for the atom with the hole could move these energies by up to 0.25 eV.", "The energies are the calculation's own, with no measured line to set their scale. In the supercell, the DFT code's search for a lower state of the electrons was off. Satellites, vibrations and surfaces are left out.", "The remaining notes are on the crystal's structure and ground state.", "A real form can lie above another if it is made at high pressure or temperature. DFT can also misrank two forms, as r²SCAN puts rutile above anatase, and hcp Co above bcc.", "In a wide-gap oxide of Ti, V, Nb, Ta, Mo or W, the gap in r²SCAN is typically 0 to 15% below the measured edge of absorption, by our tests."], "structure": {"cell": {"a": 7.523, "b": 7.962, "c": 11.1}, "sites": [["La", "8c", 0.247, 0.1275, 0.0262], ["Ta", "8c", 0.0003, 0.6156, 0.7503], ["O", "8c", 0.0021, 0.1265, 0.2472], ["O", "8c", 0.07, 0.122, 0.5801], ["O", "8c", 0.0685, 0.6266, 0.5793], ["O", "8c", 0.2499, 0.126, 0.8067]], "relaxed_in": "r²SCAN", "starting_structure": "a calculated one from the Materials Project"}, "values": {"binding_energy_from_the_valence_band_top_eV": 22.67, "counted_from": "the valence band's top"}, "ground_state": {"method": "r²SCAN", "program": "dft", "energy_above_hull_meV_per_atom": 19, "magnetic_order": "none"}, "notes_on_the_results": {"notes": ["The same calculation in plain r²SCAN gives 23.74 eV. Part of that difference is the core's own, and alike in all of the element's crystals.", "The remaining notes are on the crystal's structure and ground state.", "The crystal's structure is within 0.1 Å of space group Pbcm.", "The crystal lies 19 meV per atom above another structure of this formula, a measured one (COD 1528966) in space group P2_1/c."]}, "run_times": {"this_property": ["HSE06 single point (48 atoms, 8 k-points): 58 s on 16 vCPUs (AMD EPYC).", "r²SCAN DFPT permittivity and Born charges with their ground state (48 atoms, 18 k-points, further k-points of its own for the field's response): 78 s on 16 vCPUs (AMD EPYC).", "pydefect, image-charge correction: 1 s on 4 vCPUs (AMD EPYC).", "HSE06 ΔSCF core-level binding energy from a ground state and a spin-polarised core-hole run (96 atoms, 4 k-points): 49 min on 32 vCPUs (Intel Xeon).", "r²SCAN single point (48 atoms, 8 k-points): 13 s on 4 vCPUs (AMD EPYC).", "r²SCAN ΔSCF core-level binding energy from a ground state and a spin-polarised core-hole run (96 atoms, 4 k-points): 2.1 min on 16 vCPUs (AMD EPYC).", "Together these used 27 vCPU-hours."]}}